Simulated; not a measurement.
{"formula": "Zr5GaSn3", "space_group": "P6_3/mcm", "property": "a calculation that gave no result", "of": {"calculation": "a search for hops in a learned potential", "settings": {"ion": "Zr", "by": "interstitial"}}, "method": {"name": "a search for hops in a learned potential, for the crystal as relaxed in r²SCAN", "program": "UPET 0.3.1, and the DFT code"}, "structure": {"cell": {"a": 8.697, "c": 5.892}, "sites": [["Zr", "4d", "1/3", "2/3", 0], ["Zr", "6g", 0.2647, 0, 0.25], ["Ga", "2b", 0, 0, 0], ["Sn", "6g", 0.6111, 0, 0.25]], "relaxed_in": "r²SCAN", "starting_structure": "a measured one from the Crystallography Open Database"}, "ground_state": {"method": "r²SCAN", "program": "dft", "energy_above_hull_meV_per_atom": 0, "magnetic_order": "none"}, "notes_on_the_results": {"notes": ["No barrier is given for interstitial Zr, since the search in the learned potential failed to reach the saddle of a hop that may decide the barrier, and a second search, in PET-OMat, gave no sound path either. So DFT had no sound path to calculate. The search ran in the learned potential PET-MAD, in a supercell of 54 atoms that repeats every 10.5 Å, with the crystal's lattice held. The interstitial and its saddles were then relaxed again in a cell of 324 atoms (18.4 Å), whose energies are given. The interstitial can rest in several forms. Form A is at (0.10, 0.41, 0.03), with 2 Zr at 2.41 to 2.58 Å and 3 Sn at 2.62 to 2.86 Å. Form B, which is 0.23 eV higher, is a pair of Zr atoms 2.26 Å apart that share one Zr1 site. Energies are counted from the interstitial's lowest form. The interstitial's lowest hops are one from form A to form B, in which 2 atoms move, but not in step, by 1.29 and 1.11 Å, with its saddle at 0.23 eV; one from form B to form B, in which the interstitial only turns in place, 2 atoms moving by 1.19 and 1.07 Å, at 0.31 eV; one from form A to form A, of 1.52 Å along ⟨1 −1 0⟩, at 0.37 eV; one from form A to form B, in which 2 atoms move together, by 3.34 and 1.15 Å, at 0.91 eV; one from form A to form B, in which 2 atoms move together, by 3.03 and 1.15 Å, at 0.91 eV. Of 25 candidate hops, 6 were followed to a saddle. The search dropped 11 of the 25 beforehand, for lying over about 5 eV halfway or for sliding to another resting place. As the potential relaxes them, without DFT, the hops that it followed to a saddle cross the crystal in the ab plane at 0.37 eV, which is at best an upper limit. That figure doesn't count as a value. Halfway along, and roughly relaxed by the potential in the smaller cell, one hop whose saddle wasn't reached lies at 0.37 eV. The search broke down there, so that is no result. The search was then repeated with PET-OMat as the potential. As the potential relaxes them, without DFT, the hops that it followed to a saddle cross the crystal along c at 0.72 eV, which is at best an upper limit. That figure doesn't count as a value. Halfway along, and roughly relaxed by the potential in the smaller cell, 2 hops whose saddles weren't reached lie at 0.14 eV (though its saddle is probably over 0.46) and 0.39 eV. The search broke down there, so that is no result. Every barrier, place, length and energy here, but the perfect crystal's, comes from structures that the learned potential relaxed and DFT didn't. Fixed settings of the search for hops, unless a run says otherwise: BFGS relaxes the defect's forms to 0.015 eV/Å or for 150 steps, whichever comes first. Each hop is first relaxed halfway along, in up to 5 of the roomiest ways past the atoms in between. Only hops that may bear on a barrier, and a few more, get a band, by one of those ways. Another way gets one only if its middle lies below that band's top, so a lower way can be missed. A band starts with 5 to 9 images between its ends, and has springs of 1 eV/Å² and the improved tangent. FIRE moves it to 0.3 eV/Å or for 25 steps, and then, with its top image climbing and looser limits for the others, to 0.04 eV/Å or for 80 steps. A band that passes a resting place is split there. A top image that hasn't settled is then moved on its own, by BFGS. A hop is given up if its ends relax to other places, if over 0.12 eV/Å is left on its top image, or if an atom jumps over 2.2 Å between images. In a larger cell BFGS relaxes each form and saddle to 0.01 eV/Å or for 110 steps, with a saddle kept from moving along its unstable mode, or along its band if none is found. It counts as lost there if its fastest atom's distance to one of its 4 nearest neighbours changes by over 0.3 Å. Any band still running 120 minutes into the search is stopped, and so is any relaxation at 180 minutes. Fixed settings of the denser bands in PET-MAD: up to 12 hops that still have no saddle, and may decide the easiest path or the barrier that was asked for, get such bands from two starts, and keep the lower. Those have 7 to 35 images between their ends, whatever number the run has set, and springs of 5 eV/Å². FIRE moves them whole for up to 250 steps, and only then do their top images climb, by BFGS. They are given up 220 minutes into the search, and in this potential the search's other two limits on time are 180 minutes longer than usual. Within one search, any second potential only recalculates the energies, with no atom moved, and its figures aren't given here."]}, "run_times": {"this_calculation": ["The learned potential PET-MAD, relaxations and nudged elastic bands for an interstitial's hops, then single points of the smaller cell in PET-OMat (55 atoms, at least 6 paths, minima and saddles relaxed again with 325 atoms): 14 min on 16 vCPUs (Intel Xeon).", "The learned potential PET-OMat, relaxations and nudged elastic bands for an interstitial's hops, then single points of the smaller cell in PET-MAD (55 atoms, at least 5 paths, minima and saddles relaxed again with 325 atoms): 3.6 min on 16 vCPUs (Intel Xeon).", "Together these used 4.6 vCPU-hours."]}}